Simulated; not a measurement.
{"formula": "Cd3ZnSe4", "space_group": "P-43m", "property": "point defect", "of": {"defect": "interstitial H"}, "method": {"name": "DD-RSH-CAM supercell at one k-point, with the atoms held where r²SCAN+rVV10 left them after a search in PBEsol, and corrected for its size", "program": "VASP 6.6.1, with our DFT code for the band gap and the permittivities, and pydefect 0.10.1 for the correction", "known_error": "Hydrogen's levels were 0.13 eV from measured ones on average in eight semiconductors."}, "notes": ["Charges from +1 to −1 were calculated, in a supercell of 48 atoms whose images lie 10.4 Å apart. There, at one mean-value k-point, away from Γ, VASP relaxed ten defect structures with PBEsol, and then, with r²SCAN+rVV10, the best at each charge that the defect held. A relaxation stops, often at its first step in the second functional, once it is predicted to gain under 4 meV more in the first or 8 meV in the second, and that gain is counted. One that runs out of steps may have up to 50 meV left. The size correction (after Kumagai and Oba) uses a static permittivity of 9.8.", "Only its likeliest places were calculated, so a lower one may have been missed. Only the nearest neighbours are listed, so longer bonds may be left out.", "The remaining notes are on the crystal's structure and ground state.", "The gap in r²SCAN+rVV10 is typically 20 to 30% too narrow, by our tests."], "values": {"host_band_gap_eV": 2.21, "stable_charges": [1, -1], "transition_levels": [{"charges": "+1/-1", "above_valence_band_eV": 2.04, "below_conduction_band_eV": 0.18}]}, "structure": {"cell": {"a": 5.984}, "sites": [["Cd", "3c", 0, 0.5, 0.5], ["Zn", "1a", 0, 0, 0], ["Se", "4e", 0.2376, 0.2376, 0.2376]], "relaxed_in": "r²SCAN+rVV10", "starting_structure": "a calculated one from the Materials Project"}, "ground_state": {"method": "r²SCAN+rVV10", "program": "our DFT code", "energy_above_hull_meV_per_atom": 9, "magnetic_order": "none"}, "notes_on_the_results": {"notes": ["VASP then ran DD-RSH-CAM on three of the defect's structures and on the perfect cell, with the atoms held. Those are the states that were stable in r²SCAN or might become so, and the hybrid hasn't tested any other charge. The valence-band top is the perfect cell's highest level, moved by r²SCAN's step from its k-point to the true top, and the gap of 2.2 eV is DD-RSH-CAM's by our DFT code. DD-RSH-CAM's share of exact exchange falls from 100% at short range to 15% at long range, which is the inverse of the crystal's electronic permittivity, and is half way between at 0.4 Å.", "As the Fermi level rises through the gap, the defect's charge goes from +1 to −1. (+1/−1) lies 2.04 eV above the valence-band top and 0.18 eV below the conduction-band bottom. It takes more than one electron at once (negative U), and there the charge 0 lies 0.16 eV higher by a hydrogen-like estimate.", "Counting from the valence-band top, the study from r²SCAN+rVV10's energies, in HSE06's gap of 1.7 eV, has (+1/−1) at 1.53 eV. That puts (+1/−1) 0.17 eV below HSE06's conduction-band bottom.", "At a charge of +1, it has 1 Se at 1.44 Å, and one Zn atom has moved 0.7 Å away from it. At a charge of −1, it has 1 Zn at 1.66 Å, and one Zn atom has moved 1.1 Å towards it."]}, "run_times": {"this_property": ["Our DFT code, r²SCAN DFPT permittivity and Born charges with their ground state (8 atoms, 108 k-points, 500-point k-mesh for the density and further k-points of its own for the field's response): 2.0 min on 4 vCPUs (Intel Xeon Platinum 8488C).", "Our DFT code, RPA@r²SCAN dielectric matrix at one q-point with its ground state (8 atoms, 4 k-points, 894 empty bands, 150 eV screening cutoff): 12 s on 16 vCPUs (Intel Xeon).", "Our DFT code, DD-RSH-CAM single point (8 atoms, 5×5×5 k-mesh): 24 s on 16 vCPUs (AMD EPYC).", "Our DFT code, r²SCAN single point, 2 runs (8 atoms): 8 s (54 k-points) and 8 s (256 k-points) on 4 vCPUs (AMD EPYC).", "Our DFT code, r²SCAN single point with band energies, 3 runs (8 atoms): from 5 s (5×5×5 k-mesh, bands at 4 k-points) to 9 s (54 k-points, bands at 19 k-points) on 4 vCPUs (AMD EPYC), summing to 21 s.", "Our DFT code, HSE06 single point (8 atoms, 5×5×5 k-mesh): 32 s on 16 vCPUs (AMD EPYC).", "Our DFT code, r²SCAN DFPT Γ-point phonons, permittivity and Born charges with their ground state (8 atoms, 108 k-points, 500-point k-mesh for the density and further k-points of its own for the field's response): 44 s on 16 vCPUs (AMD EPYC).", "pydefect, finite-size charge corrections, 15 runs: 2 to 4 s each on 4 vCPUs, summing to 37 s.", "Its runs, timed or not, include those on the perfect crystal, and the semilocal search for the defect's structures."]}}